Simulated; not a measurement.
{"series": "Loss of X from FeX as a radical, in the gas", "what_changes": "the ligand X", "about": "These values are gathered from the members' own records, and the series may have further members that aren't given here. A pair of members is compared in the methods that have both. The methods disagree on it if two put it in opposite orders, each by more than any stated margin, and it's otherwise too close to tell if one is within that margin. Signs are counted likewise. A percentage is null where the mean size is within the margin. Agreement between methods doesn't show that they're right.", "quantities": [{"quantity": "the reaction's enthalpy at 298 K, in kJ/mol", "methods_and_checks": ["Single points, in Gaussian bases, on PBE0-D3(BJ) structures, with shared vibrational and spin–orbit terms. CCSD(T) is in a triple-zeta basis, with MP2's correction to quadruple zeta. A member may never have been made. The check that follows covers only the members that are marked as within it. On 30 measured transition metals' bond enthalpies (nearly all to F, Cl or methyl, and none of them to Zr or Hf), ωB97M-V is off by a mean of 18 kJ/mol (4.8%), and passes the marks that were set beforehand."], "members": [{"member": "FeF (X = F)", "note": "It's within the check. In ωB97M-V the broken-symmetry quartet (a mixture of spins, with ⟨S²⟩ = 4.41 in ωB97M-V) of FeF is only 2 kJ/mol higher, which is too little to be sure of its spin.", "ωB97M-V": 437.8, "PBE0-D3(BJ)": 464.1, "r²SCAN-D4": 491.5, "ωB97M(2)": 457.6, "CCSD(T)": 448.7}, {"member": "FeCl (X = Cl)", "note": "It's within the check. ωB97M-V's reaction energy is 51 kJ/mol above CCSD(T)'s 294 (both electronic), so the main value is unsure. In ωB97M-V, FeCl is a mixture of spins (⟨S²⟩ is 4.06, against 3.75 for a pure quartet), and its energy isn't corrected for that. The methods disagree on the spin of FeCl: the sextet is lower in PBE0-D3(BJ) and r²SCAN-D4 and ωB97M(2). Every value is for the quartet. CCSD(T) is unsure for FeCl, whose T1 diagnostic is 0.131.", "ωB97M-V": 341.1, "PBE0-D3(BJ)": 343.6, "r²SCAN-D4": 370.2, "ωB97M(2)": 342.6, "CCSD(T)": 290.2}, {"member": "FeBr (X = Br)", "note": "It's within the check. ωB97M-V's reaction energy is 40 kJ/mol above CCSD(T)'s 252 (both electronic), so the main value is unsure. The methods disagree on the spin of FeBr: the sextet is lower in PBE0-D3(BJ) and r²SCAN-D4. Every value is for the quartet. CCSD(T) is unsure for FeBr, whose T1 diagnostic is 0.105.", "ωB97M-V": 276.3, "PBE0-D3(BJ)": 287.9, "r²SCAN-D4": 314.4, "ωB97M(2)": 290.3, "CCSD(T)": 236.2}, {"member": "FeI (X = I)", "note": "It's within the check. ωB97M-V's reaction energy is 38 kJ/mol above CCSD(T)'s 205 (both electronic), so the main value is unsure. The methods disagree on the spin of FeI: the sextet is lower in PBE0-D3(BJ). Every value is for the quartet. CCSD(T) is unsure for FeI, whose T1 diagnostic is 0.091.", "ωB97M-V": 210.7, "PBE0-D3(BJ)": 224.8, "r²SCAN-D4": 246.5, "ωB97M(2)": 227.8, "CCSD(T)": 172.8}], "agreement": {"margin": 4.0, "all methods": {"on_each_member's_sign": {"agree": 4, "disagree": 0}, "on_each_pair's_order": {"agree": 6, "disagree": 0}}, "PBE0-D3(BJ) against ωB97M-V": {"on_each_member's_sign": {"agree": 4, "disagree": 0}, "on_each_pair's_order": {"agree": 6, "disagree": 0}, "mean_difference": 13.6, "mean_absolute_difference_as_percent_of_the_mean_size": 4.3, "mean_absolute_difference_in_changes_between_members_as_percent_of_their_mean_size": 9.9}, "r²SCAN-D4 against ωB97M-V": {"on_each_member's_sign": {"agree": 4, "disagree": 0}, "on_each_pair's_order": {"agree": 6, "disagree": 0}, "mean_difference": 39.2, "mean_absolute_difference_as_percent_of_the_mean_size": 12.4, "mean_absolute_difference_in_changes_between_members_as_percent_of_their_mean_size": 10.2}, "ωB97M(2) against ωB97M-V": {"on_each_member's_sign": {"agree": 4, "disagree": 0}, "on_each_pair's_order": {"agree": 6, "disagree": 0}, "mean_difference": 13.1, "mean_absolute_difference_as_percent_of_the_mean_size": 4.1, "mean_absolute_difference_in_changes_between_members_as_percent_of_their_mean_size": 7.8}, "CCSD(T) against ωB97M-V": {"on_each_member's_sign": {"agree": 4, "disagree": 0}, "on_each_pair's_order": {"agree": 6, "disagree": 0}, "mean_difference": -29.5, "mean_absolute_difference_as_percent_of_the_mean_size": 11.0, "mean_absolute_difference_in_changes_between_members_as_percent_of_their_mean_size": 25.1}}}, {"quantity": "the length of the bond that breaks, in Å", "methods_and_checks": ["Relaxed in PBE0-D3(BJ), in the DFT code. On 33 measured gas-phase bond lengths, PBE0-D3(BJ) is off by a mean of 0.009 Å (0.5%), and passes the marks that were set beforehand."], "members": [{"member": "FeF (X = F)", "PBE0-D3(BJ)": 1.777}, {"member": "FeCl (X = Cl)", "PBE0-D3(BJ)": 2.105}, {"member": "FeBr (X = Br)", "PBE0-D3(BJ)": 2.243}, {"member": "FeI (X = I)", "PBE0-D3(BJ)": 2.43}]}]}